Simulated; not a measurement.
{"formula": "MgZnSe2", "space_group": "Cm", "property": "point defect", "of": {"defect": "interstitial H"}, "method": {"name": "DD-RSH-CAM supercell at one k-point, with the atoms held where r²SCAN+rVV10 left them after a search in PBEsol, and corrected for its size", "program": "VASP 6.6.1, with our DFT code for the band gap and the permittivities, and pydefect 0.10.1 for the correction", "known_error": "Hydrogen's levels were 0.13 eV from measured ones on average in eight semiconductors."}, "notes": ["Charges from +1 to −1 were calculated, in a supercell of 48 atoms whose images lie 10.8 Å apart. There, at one mean-value k-point, away from Γ, VASP relaxed eleven defect structures with PBEsol, and then, with r²SCAN+rVV10, the best at each charge that the defect held. A relaxation stops, often at its first step in the second functional, once it is predicted to gain under 4 meV more in the first or 8 meV in the second, and that gain is counted. One that runs out of steps may have up to 50 meV left. The size correction (after Kumagai and Oba) uses a static permittivity of 7.8 to 8.1 by axis.", "Only its likeliest places were calculated, so a lower one may have been missed. Only the nearest neighbours are listed, so longer bonds may be left out.", "The remaining notes are on the crystal's structure and ground state.", "The gap in r²SCAN+rVV10 is typically 20 to 30% too narrow, by our tests."], "caution": "Some of these results are doubtful; see the notes after them.", "values": {"host_band_gap_eV": 3.78, "stable_charges": [1, -1], "transition_levels": [{"charges": "+1/-1", "above_valence_band_eV": 2.19, "below_conduction_band_eV": 1.59}]}, "structure": {"cell": {"a": 13.558, "b": 4.078, "c": 7.106, "beta": 99.82}, "sites": [["Mg", "2a", 0, 0, 0], ["Mg", "2a", 0.2461, 0, 0.7402], ["Zn", "2a", 0.4944, 0, 0.492], ["Zn", "2a", 0.7483, 0, 0.2495], ["Se", "2a", 0.1913, 0, 0.0683], ["Se", "2a", 0.4371, 0, 0.8005], ["Se", "2a", 0.6781, 0, 0.5452], ["Se", "2a", 0.932, 0, 0.3161]], "relaxed_in": "r²SCAN+rVV10", "starting_structure": "a calculated one from the Alexandria database"}, "ground_state": {"method": "r²SCAN+rVV10", "program": "our DFT code", "energy_above_hull_meV_per_atom": 26, "magnetic_order": "none"}, "notes_on_the_results": {"notes": ["VASP then ran DD-RSH-CAM on three of the defect's structures and on the perfect cell, with the atoms held. Those are the states that were stable in r²SCAN or might become so, and the hybrid hasn't tested any other charge. The valence-band top is the perfect cell's highest level, moved by r²SCAN's step from its k-point to the true top, and the gap of 3.8 eV is DD-RSH-CAM's by our DFT code. DD-RSH-CAM's share of exact exchange falls from 100% at short range to 19% at long range, which is the inverse of the crystal's electronic permittivity, and is half way between at 0.4 Å.", "As the Fermi level rises through the gap, the defect's charge goes from +1 to −1. (+1/−1) lies 2.19 eV above the valence-band top and 1.59 eV below the conduction-band bottom. It takes more than one electron at once (negative U), and there the charge 0 lies 0.64 eV higher.", "Counting from the valence-band top, the study from r²SCAN+rVV10's energies, in HSE06's gap of 3.0 eV, has (+1/−1) at 1.63 eV. That puts (+1/−1) 1.37 eV below HSE06's conduction-band bottom.", "At a charge of +1, it has 1 Se at 1.49 Å. At a charge of −1, it has 3 Mg at 2.01 Å.", "Another form of this crystal is 2 meV per atom lower, so this one may be unstable to a distortion that this supercell can't hold."]}, "run_times": {"this_property": ["Our DFT code, r²SCAN DFPT permittivity and Born charges with their ground state (8 atoms, 80 k-points, further k-points of its own for the field's response): 27 s on 16 vCPUs (AMD EPYC).", "Our DFT code, RPA@r²SCAN dielectric matrix at one q-point with its ground state (8 atoms, 4 k-points, 807 empty bands, 150 eV screening cutoff): 16 s on 16 vCPUs (AMD EPYC).", "Our DFT code, DD-RSH-CAM single point (8 atoms, 64 k-points): 66 s on 16 vCPUs (AMD EPYC).", "Our DFT code, r²SCAN single point, 2 runs (8 atoms): 10 s (60 k-points) and 20 s (225 k-points) on 4 vCPUs (AMD EPYC).", "Our DFT code, r²SCAN single point with band energies, 3 runs (8 atoms): from 9 s (60 k-points, bands at 5 k-points) to 26 s (96 k-points, bands at 4 k-points) on 4 vCPUs, summing to 60 s.", "Our DFT code, HSE06 single point (8 atoms, 64 k-points): 33 s on 16 vCPUs (AMD EPYC).", "Our DFT code, r²SCAN DFPT Γ-point phonons, permittivity and Born charges with their ground state (8 atoms, 80 k-points, further k-points of its own for the field's response): 43 s on 16 vCPUs (AMD EPYC).", "pydefect, finite-size charge corrections, 13 runs: 2 to 4 s each on 4 vCPUs, summing to 34 s.", "Its runs, timed or not, include those on the perfect crystal, and the semilocal search for the defect's structures."]}}